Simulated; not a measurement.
{"formula": "AmBrCl2", "space_group": "Pm", "property": "band gap", "method": {"name": "HSE06, without phonons or spin–orbit coupling", "program": "our DFT code", "known_error": "We have no test on such magnets, and in our tests on four magnetic dioxides of actinides HSE06 missed the measured gap by 0.3 eV on average."}, "notes": ["With americium this gap may depend on the code: in our one test, of its diiodide, VASP's was 0.4 eV narrower than our DFT code's.", "HSE06's band edges were sought on its k-mesh, at points where the ground state's bands lie at or near their edges, and where its own levels pointed to a narrower gap. So a place that symmetry doesn't fix is usually taken from those bands, and is only rough.", "HSE06 with spin–orbit coupling isn't set up here for magnets.", "Spin–orbit coupling, which is left out, splits a partly filled f shell, and may change this gap markedly.", "Coordinates of k are in the reciprocal axes of the conventional cell.", "The remaining notes are on the crystal's structure and ground state.", "Nearly all the compounds of Am from which the hull is built are copies of like elements' compounds, so a missing competing phase is likelier than usual.", "A partly filled 5f shell has several states in r²SCAN, and a calculation can end in one that is up to 0.1 eV per atom above the lowest, with another gap and another ranking of the magnetic orders. In our tests against measurement, r²SCAN bound trivalent americium too weakly, by about 0.8 eV for each Am atom, and tetravalent by 0.4. So it can make americium divalent where it really isn't.", "The ground state's moments on americium are the spins alone, without the orbital moments that spin–orbit coupling brings. In trivalent americium, the usual kind, the orbital moment cancels the spin, so americium may really have no moment.", "r²SCAN puts the filled 5f levels of americium too high and the empty ones too low, so the real gap may be much wider than r²SCAN's, as it was by 1.5 to 2 eV in our tests of three dioxides.", "The ground state's two gaps alone don't show whether spin–orbit coupling has inverted the bands.", "r²SCAN+rVV10 can choose the wrong magnetic order, or give one to a crystal that really has none."], "values": {"band_gap_eV": 2.48, "gap_type": "direct", "valence_top_at": "near k = (0, 0.39, 0.5)", "conduction_bottom_at": "near k = (0, 0.39, 0.5)", "least_direct_gap_eV": 2.48, "band_gap_with_spin_orbit_eV": null}, "structure": {"cell": {"a": 7.398, "b": 4.277, "c": 7.526, "beta": 118.87}, "sites": [["Am", "1a", 0, 0, 0], ["Am", "1b", 0.3291, 0.5, 0.6668], ["Br", "1a", 0.0181, 0, 0.4132], ["Br", "1a", 0.5791, 0, 0.6109], ["Cl", "1a", 0.358, 0, 0.9397], ["Cl", "1b", 0.2637, 0.5, 0.2447], ["Cl", "1b", 0.7357, 0.5, 0.0118], ["Cl", "1b", 0.9773, 0.5, 0.7418]], "relaxed_in": "r²SCAN+rVV10", "starting_structure": "a guess, made by putting other elements into another crystal's structure, with its cell estimated from like compounds, by learned potentials and a fit to DFT's volumes"}, "ground_state": {"method": "r²SCAN+rVV10", "program": "our DFT code", "energy_above_hull_meV_per_atom": 5, "band_gap_eV": 0.42, "band_gap_with_spin_orbit_eV": 0.19, "magnetic_order": "ferromagnetic"}, "notes_on_the_results": {"notes": ["Both edges belong to the majority spin.", "The valence bands are as high at the zone-boundary point k = (0, 0.5, 0.5), to within 0.01 eV.", "The conduction bands are as low at a point near k = (0.01, 0.31, −0.5), to within 0.01 eV."]}, "run_times": {"this_property": ["Our DFT code, HSE06 single point with band energies, 2 runs (8 atoms, 45 k-points, bands at 14 k-points, spin-polarised): 5.7 to 7.1 min each on 16 vCPUs (Intel Xeon).", "Our DFT code, PBEsol+U single point, 3 runs (8 atoms, 12 k-points, spin-polarised): 18 to 52 s each on 4 vCPUs (Intel Xeon), summing to 1.7 min.", "Our DFT code, PBEsol+U search for the lowest filling of the orbitals (8 atoms, 12 k-points, spin-polarised, light settings): 57 s on 4 vCPUs (Intel Xeon).", "Together these used 3.6 vCPU-hours."]}}